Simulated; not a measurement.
{"formula": "TiRhPtZn", "space_group": "I-4m2", "property": "electric field gradients and quadrupole couplings", "method": {"name": "r²SCAN", "program": "dft", "known_error": "These runs use's own PAW data, which differ from the ground state's."}, "notes": ["The gradients are for atoms at rest. Vzz is the tensor's principal value of largest size. A coupling is the size of eQVzz/h, for the isotope's tabulated quadrupole moment Q (Stone, IAEA, INDC(NDS)-0833, 2021).", "Spin–orbit coupling is left out, which can move the gradients at and beside Pt. In our tests it moved some heavy elements' by next to nothing, and Bi's in Bi₂Se₃ by over half.", "We haven't compared a gradient at Pt with measurement, so the known error doesn't cover it."], "caution": "Some of these results are doubtful; see the notes after them.", "structure": {"cell": {"a": 4.046, "c": 6.973}, "sites": [["Ti", "2a", 0, 0, 0], ["Rh", "2c", 0, 0.5, 0.25], ["Pt", "2d", 0, 0.5, 0.75], ["Zn", "2b", 0, 0, 0.5]], "relaxed_in": "r²SCAN", "starting_structure": "a calculated one from the Alexandria database"}, "values": {"sites": {"Ti": {"Vzz_1e21_V_per_m2": -0.86, "asymmetry": 0.0, "isotope": "49Ti", "quadrupole_coupling_size_MHz": 5.15, "highest_NQR_line_MHz": 1.1}, "Rh": {"Vzz_1e21_V_per_m2": 3.51, "asymmetry": 0.0}, "Pt": {"Vzz_1e21_V_per_m2": 11.1, "asymmetry": 0.0, "Vzz_axis": "along c"}, "Zn": {"Vzz_1e21_V_per_m2": -1.04, "asymmetry": 0.0, "isotope": "67Zn", "quadrupole_coupling_size_MHz": 3.06, "highest_NQR_line_MHz": 0.918}}}, "ground_state": {"method": "r²SCAN", "program": "dft", "energy_above_hull_meV_per_atom": 0, "magnetic_order": "none"}, "notes_on_the_results": {"notes": ["By Löwdin's projections in the DFT code, Pt's d orbitals hold 9.03 electrons, and dxy + dx²−y² − (dxz + dyz)/2 − dz² is −0.04, with z along the axis of Vzz. These counts move charge from anions to cations, so they compare only between sites with like neighbours, and to about 0.03 electron. A positive imbalance makes Vzz more positive, but uneven p orbitals, which aren't counted, often outweigh it.", "The gradient at Pt is what is left of large parts that cancel.", "At Ti, Rh and Zn, a coarser mesh of k-points may change the gradient by up to a quarter, or by 0.04 × 10²¹ V/m² where it is small."]}, "run_times": {"this_property": ["r²SCAN single point with electric field gradients (4 atoms, 18,000 k-points): 2.8 min on 4 vCPUs (Intel Xeon).", "r²SCAN single point with electric field gradients on a coarser k-mesh as a check (4 atoms, 6,912 k-points): 38 s on 4 vCPUs (Intel Xeon).", "r²SCAN single point (4 atoms, 3,888 k-points): 33 s on 4 vCPUs (AMD EPYC).", "Together these used 16 vCPU-minutes."]}}